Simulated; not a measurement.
{"formula": "Pb4Ga4GeS12", "space_group": "P-42_1c", "property": "relaxed structure and ground state", "method": {"name": "SCAN", "program": "VASP 6.6.1", "in_general": "The crystal is relaxed with density functional theory in VASP, a plane-wave PAW code, using SCAN, a meta-GGA functional, with spin. DFT starts from a learned potential's guess (PET-MAD or PET-OMat) where that lies near the starting structure, and from the starting structure too where the guess goes far. A few collinear magnetic orders are tried wherever a moment survives, and the relaxation keeps the starting symmetry unless such an order lowers it. All this is at 0 K, for perfectly ordered crystals, without zero-point energy, spin–orbit coupling, a Hubbard U or long-range dispersion forces. VASP gives the energies, forces and stresses, and our own optimiser moves the atoms and the cell, with the stress corrected for the finite cutoff.", "caveats": ["Spin–orbit coupling, which is left out, may narrow this gap. In our tests on 186 insulators with lead, pooled over methods from PBE and r²SCAN to hybrids and G₀W₀, it took 0.3 eV off the gap in the median, and up to 1.4."]}, "structure": {"cell": {"a": 12.781, "c": 6.173}, "sites": [["Pb", "8e", 0.0074, 0.3169, 0.405], ["Ga", "8e", 0.1478, 0.7648, 0.9548], ["Ge", "2a", 0, 0, 0], ["S", "8e", 0.0189, 0.6411, 0.9616], ["S", "8e", 0.0914, 0.0971, 0.232], ["S", "8e", 0.1892, 0.7942, 0.3096]], "relaxed_in": "SCAN", "starting_structure": "a measured one from the Crystallography Open Database", "before_relaxation": {"space_group": "P-42_1c", "cell": {"a": 12.673, "c": 6.128}, "sites": [["Pb", "8e", 0.0106, 0.3139, 0.4118], ["Ga", "8e", 0.1482, 0.7645, 0.9509], ["Ge", "2a", 0, 0, 0], ["S", "8e", 0.0176, 0.6401, 0.9641], ["S", "8e", 0.0933, 0.0957, 0.2388], ["S", "8e", 0.1912, 0.797, 0.3044]]}}, "values": {"volume_Å3_per_atom": 24.01, "density_g_per_cm3": 5.15, "formation_energy_eV_per_atom": -0.673, "band_gap_eV": 2.58, "least_direct_gap_eV": 2.69, "magnetic_order": "none"}, "measured": ["Measured at an unlisted temperature: a = 12.673 Å and c = 6.128 Å (Chen et al., Inorganic Chemistry, 2013; COD 4335589). The relaxed volume is 2.5% larger. In the measured cell, the relaxed fractional coordinates put every atom within 0.07 Å of its measured place."], "notes_on_the_results": {"notes": ["Relaxed Pb₄Ga₄GeS₁₂: space group P-42_1c, 42 atoms in the primitive cell, 24.01 Å³ per atom, 5.15 g/cm³", "Neighbours: Pb has 5 S at 2.81 to 3.19 Å [2 more S at 3.49 Å]. Ga has 4 S (1 at 2.26, 2 at 2.28 and 1 at 2.29 Å) [GaS₄ tetrahedron, angles 105 to 115°]. Ge has 4 S at 2.23 Å [GeS₄ tetrahedron, angles 100 to 114°]. S1 has 1 Ga at 2.28 Å and 3 Pb (1 at 2.81, 1 at 2.85 and 1 at 3.11 Å). S2 has 1 Ge at 2.23 Å, 1 Ga at 2.26 Å (Ge–S–Ga 105°) and 1 Pb at 3.19 Å. S3 has 2 Ga at 2.28 and 2.29 Å (110° apart) and 1 Pb at 2.95 Å. The shortest Pb–Ga distance is 3.52 Å, Ga–Ge 3.56 Å and Ga–Ga 3.74 Å.", "Formation energy: −0.673 eV per atom, from fcc Pb (space group Fm-3m), α-Ga (space group Cmce), Ge (space group Fd-3m) and orthorhombic S₈ (space group Fddd).", "Magnetism: no moments survive from a start with parallel spins.", "Band gap (SCAN): 2.58 eV, indirect, from M to A. The least direct gap is 2.69 eV, at A. Spin–orbit coupling, which is left out, may narrow this gap. In our tests on 186 insulators with lead, pooled over methods from PBE and r²SCAN to hybrids and G₀W₀, it took 0.3 eV off the gap in the median, and up to 1.4."]}, "run_times": {"this_calculation": ["The learned potential PET-MAD, first guess at the structure, which DFT may not use (42 atoms): 26 s on 4 vCPUs (AMD EPYC).", "VASP, SCAN single point, 2 runs (42 atoms): 51 min (24 k-points) and 4.1 h (4 k-points, spin-polarised, light settings) on 16 vCPUs.", "The learned potential PET-OMat, finite-difference Hessian to precondition DFT's relaxation (42 atoms): 11 s on 4 vCPUs (Intel Xeon).", "VASP, SCAN relaxation (42 atoms, 4 k-points, 7 steps): 1.7 h on 16 vCPUs (Intel Xeon).", "VASP, SCAN single point with band energies (42 atoms, 12 k-points, bands at 68 k-points): 1.9 h on 16 vCPUs (AMD EPYC).", "Together these used 137 vCPU-hours."]}}